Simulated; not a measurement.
{"material": "A free film of polar orthorhombic (Pca2₁) Hf0.5Zr0.5O2 with (101) faces, 8 layers of cations thick, at its crystal's own lattice, with 4 × (H2O taken up) on each face of the cell, with 1 × (H⁺ taken off on the polarisation's positive face and H⁺ added on its negative one) in the cell", "series": ["A free film of polar orthorhombic (Pca2₁) Hf0.5Zr0.5O2 with (101) faces, 8 layers of cations thick, at its crystal's own lattice, with n × (H2O taken up) on each face of the cell, with 1 × (H⁺ taken off on the polarisation's positive face and H⁺ added on its negative one) in the cell. What changes is the number n.", "A free film of polar orthorhombic (Pca2₁) Hf0.5Zr0.5O2 with (101) faces, 8 layers of cations thick, at its crystal's own lattice, with 4 × (H2O taken up) on each face of the cell. What changes is what cancels the polarisation's bound charge.", "A free film of a compound in the phase polar orthorhombic (Pca2₁) with (101) faces, 8 layers of cations thick, at its crystal's own lattice, with 4 × (H2O taken up) on each face of the cell, with 1 × (H⁺ taken off on the polarisation's positive face and H⁺ added on its negative one) in the cell. What changes is the compound."], "method": "Plane-wave PAW DFT in VASP 6.6.1, with static nuclei and a 600 eV cutoff, on a neutral periodic film of Zr8Hf8O40H16 with 14 Å of vacuum and a dipole correction. It was cut from the crystal's r²SCAN+rVV10 structure (indexed on a cell of 5.248, 5.039 and 5.061 Å at 90.0°, 90.2° and 90.0°), with a face of 5.039 × 7.304 Å at 90.0°. Hf and Zr fill alternate planes, which cross the film. Energies are on a 2×1 k-mesh that is shifted off Γ. Levels are on a 2×2 one with Γ, which can miss a band's edge, and so are HSE06's energies, as differences from r²SCAN+rVV10's. One-shot HSE06 is HSE06's energy and levels on r²SCAN+rVV10's orbitals, without self-consistency. There is no vibrational energy, substrate or electrode. The learned potential PET-MAD, with an electrostatic term of ours, relaxed 1629 arrangements of a face on 1 cut of the crystal, with the inside held, and then 48 whole films. It also relaxed 3 starts made from the forms that like films take at another thickness or strain, in a smaller cell or in a like compound, or from its own with Hf and Zr exchanged. With steps from PET-MAD, r²SCAN+rVV10 relaxed 5 structures, and this is the lowest that keeps the phase. The others ended +0.05, +0.05, +0.12 and +0.16 eV from it. No larger cell was searched, and no other phase unless this film or a like one fell into it. Every atom was free, with no symmetry. The other functionals' values are single points on that structure and on its crystal's. By our own marks, a film keeps its phase if at most a twentieth of its middle layers' bonds break, as few are new, and as vectors they lie within 0.35 Å of the crystal's on average. A bond that moves by over 1.2 Å counts as broken.", "known_errors": ["We have no measured energy for this sort of ending.", "The crystals' ionisation energies in HSE06, one-shot or self-consistent, against 9 from photoemission on oxides and GaN: 7% off on average (our mark is 10%), and 3 are too large in size; the changes between them are 71% off (mark 50%), and 24 of 27 go the right way. This missed our marks.", "A search with twice the effort, from another seed, found a lower form, by over 0.02 J/m², in 3 of 34 films with an ending or moved ions that keep their phase. The largest gain was 0.09 J/m², or 8% of their mean surface energy.", "The records give the forms so found, but a film with no such start may have missed as much.", "With hydrogen on the faces, the levels depend on which of several nearly tied arrangements is lowest. In 33 of our first 94 watered films with several forms, those within 0.1 eV of each other differed by over 0.5 eV in the vacuum's step, and by up to 1.9 eV, or 30% of an ionisation energy.", "In PBEsol, Quantum ESPRESSO's energies for each area differ from VASP's by 1.1% on average, in 82 of our bare films.", "On average over the 306 of our bare Hf0.5Zr0.5O2 films that had both, one-shot HSE06 differs from self-consistent HSE06 by 0.2% in the energy for each area, +0.05 eV (+0.6%) in the ionisation energy and +0.13 eV (+2.4%) in the gap."], "doubts": ["Some of these results are doubtful; see the notes after them."], "thickness_at_the_crystal's_density_nm": 1.45, "r²SCAN+rVV10_phase": "Of the 81 bonds that its middle has as cut, it has broken 0, and it has made 0 new. As vectors they lie 0.05 Å from the crystal's. The coordination there is 6.8. So it keeps its phase.", "energies": {"about": "The film's energy over that of its crystal and the gases, for the area of its two faces, so it's their mean. The cell takes up 8 H2O, as free molecules at 0 K.", "surface_energy_J_per_m2": {"r²SCAN+rVV10": -0.503, "r²SCAN": -0.487, "PBEsol": -0.59, "LDA": -1.052, "one-shot HSE06": -0.282}, "the_compound's_usual_phase": "monoclinic (P2₁/c)", "the_film's_energy_over_that_phase's_crystal_and_the_gases_meV_per_cation": {"r²SCAN+rVV10": -105.7, "r²SCAN": -85.1, "PBEsol": -114.2, "LDA": -258.8, "one-shot HSE06": -14.9}, "its_own_crystal's_part_of_that_meV_per_cation": {"r²SCAN+rVV10": 38.7, "r²SCAN": 54.6, "PBEsol": 55.2, "LDA": 43.3, "one-shot HSE06": 66.1}, "coverage": "10.87 × (H2O taken up) per nm²", "energy_of_the_change_from_the_bare_film_eV": {"for": "the whole cell", "r²SCAN+rVV10": -12.449, "r²SCAN": -11.199, "PBEsol": -11.127, "LDA": -14.279, "one-shot HSE06": -9.581, "methods_agree_on_the_sign": "yes"}}, "r²SCAN+rVV10_stress": {"about": "The film's stress beyond its crystal's, as the mean of its two faces. It's positive where a face would shrink, and x is along the cell's first axis.", "surface_stress_N_per_m": {"xx": 0.57, "yy": 0.24, "xy": -0.27}}, "r²SCAN+rVV10_polarisation": {"the_crystal's_bound_charge_by_formal_charges": "0.87 e on each face of the cell (38 μC/cm²), positive on the bottom", "opposite_charge_of_the_moved_ions_e": 1, "cations'_mean_shift_against_the_anions_along_x_y_and_the_normal_A": {"in_the_crystal": [0.0, -0.211, -0.197], "in_the_film's_middle": [0.008, -0.217, -0.224]}, "about_that_shift": "The film's is the crystal's, plus the mean change in each middle cation's offset from the centre of the 8 anions that are its nearest in the unstrained crystal.", "that_shift_in_the_middle_along_the_crystal's_as_percent_of_it": 108}, "levels_eV": {"the_top's_vacuum_over_the_bottom's": {"r²SCAN+rVV10": -1.33, "r²SCAN": -1.33, "PBEsol": -1.25, "LDA": -1.24}, "about_the_edges": "Against the vacuum beside each face. The film's own edges are its last filled and first empty levels, wherever in the film they lie. The crystal's edges are those of the bulk, placed by the mean potential at the middle layers' cations, so they leave out surface states and confinement.", "the_film's_own_edges": {"r²SCAN+rVV10": {"top": {"ionisation_energy": 4.7, "electron_affinity": 0.44}, "bottom": {"ionisation_energy": 6.03, "electron_affinity": 1.77}, "gap": 4.26}, "one-shot HSE06": {"top": {"ionisation_energy": 5.46, "electron_affinity": 0.52}, "bottom": {"ionisation_energy": 6.8, "electron_affinity": 1.86}, "gap": 4.94}}, "the_crystal's_edges": {"r²SCAN+rVV10": {"top": {"ionisation_energy": 4.96, "electron_affinity": 0.46}, "bottom": {"ionisation_energy": 6.29, "electron_affinity": 1.79}, "gap": 4.5}, "one-shot HSE06": {"top": {"ionisation_energy": 5.71, "electron_affinity": -0.01}, "bottom": {"ionisation_energy": 7.04, "electron_affinity": 1.32}, "gap": 5.72}}, "change_in_the_crystal's_ionisation_energy_from_the_bare_film_as_the_faces'_mean": {"r²SCAN+rVV10": -1.03, "one-shot HSE06": -1.04, "methods_agree_on_the_sign": "yes"}}, "r²SCAN+rVV10_structure": {"about": "Coordinations are Hoppe's effective ones, with their weighted bond lengths. An anion's charge is Bader's, with its hydrogens'. A face's anions are those down to 1.2 Å under its outer layer of cations.", "space_group_within_0.05_A": "P1", "its_cut_leaves_two_like_faces": false, "the_crystal": {"coordination": 6.8, "bond_A": 2.139, "bader_charge_e": 2.67, "anions": ["4 O on 3 cations at 2.11 Å, -1.33 e", "4 O on 4 cations at 2.18 Å, -1.34 e"]}, "layers_of_cations_from_the_top": {"coordination": [6.7, 6.7, 6.7, 6.8, 6.7, 6.8, 6.7, 7.0], "bond_A": [2.137, 2.139, 2.139, 2.141, 2.139, 2.143, 2.137, 2.161], "bader_charge_e": [2.67, 2.67, 2.67, 2.67, 2.67, 2.67, 2.66, 2.68]}, "spacings_between_them_A": [1.797, 1.817, 1.821, 1.803, 1.855, 1.77, 1.847], "their_changes_from_the_crystal's_percent": [-1.2, -0.1, 0.1, -0.8, 2.0, -2.7, 1.6], "each_face's_anions_and_any_foreign_ones_inside": {"top": ["3 O on 3 cations at 2.12 Å, -1.31 e", "1 OH on 1 cation at 2.16 Å, -0.68 e", "2 OH on 2 cations at 2.22 Å, -0.70 e", "1 OH2 on 0 cations, -0.02 e", "2 OH2 on 1 cation at 2.30 Å, +0.00 e"], "bottom": ["2 O on 3 cations at 2.13 Å, -1.30 e", "2 OH on 1 cation at 2.06 Å, -0.68 e", "2 OH on 2 cations at 2.22 Å, -0.70 e", "1 OH on 3 cations at 2.27 Å, -0.69 e", "1 OH2 on 1 cation at 2.29 Å, +0.01 e"]}, "cell_A": [[5.039, 0.0, 0.0], [0.0, 7.304, 0.0], [0.0, 0.0, 33.4]], "fractional_positions": {"H": "0.6691 0.5454 0.7910; 0.5801 0.6070 0.7461; 0.5243 0.3027 0.7437; 0.8885 0.3986 0.7360; 0.4873 0.8633 0.7274; 0.2866 0.2332 0.7194; 0.0366 0.4542 0.6959; 0.1107 0.9781 0.6887; 0.2119 0.6689 0.6847; 0.7387 0.8019 0.2616; 0.7783 0.4880 0.2573; 0.9386 0.2551 0.2561; 0.6917 0.0786 0.2333; 0.4477 0.1846 0.2166; 0.1677 0.8085 0.2156; 0.5301 0.6090 0.2090", "O": "0.6478 0.4997 0.7643; 0.4756 0.2069 0.7244; 0.4960 0.7410 0.7165; 0.9811 0.3435 0.7129; 0.9186 0.9747 0.6898; 0.0792 0.6089 0.6675; 0.5740 0.4802 0.6614; 0.4654 0.9986 0.6589; 0.0602 0.2380 0.6346; 0.4393 0.7345 0.6098; 0.9162 0.8550 0.6088; 0.5294 0.2492 0.6063; 0.9319 0.4961 0.5804; 0.5398 0.9901 0.5557; 0.4604 0.5083 0.5535; 0.0726 0.1180 0.5533; 0.0673 0.7552 0.5253; 0.4566 0.2502 0.5016; 0.9216 0.3788 0.4991; 0.5363 0.7659 0.4988; 0.9233 0.0161 0.4722; 0.5410 0.5069 0.4472; 0.0767 0.6373 0.4448; 0.4563 0.0272 0.4438; 0.0730 0.2735 0.4167; 0.4649 0.7684 0.3933; 0.9233 0.9020 0.3924; 0.5398 0.2848 0.3886; 0.9356 0.5304 0.3621; 0.5421 0.0260 0.3371; 0.4712 0.5516 0.3358; 0.0654 0.1583 0.3350; 0.1114 0.8043 0.3153; 0.4320 0.2905 0.2871; 0.5948 0.7994 0.2813; 0.9045 0.4631 0.2798; 0.9584 0.1243 0.2516; 0.1213 0.7871 0.2431; 0.5068 0.5121 0.2281; 0.4965 0.0619 0.2250", "Hf": "0.7161 0.2166 0.6650; 0.2736 0.4716 0.6128; 0.7317 0.7318 0.5580; 0.2683 0.9919 0.5029; 0.7320 0.2495 0.4484; 0.2711 0.5105 0.3946; 0.7523 0.7713 0.3424; 0.2702 0.0229 0.2838", "Zr": "0.7018 0.7544 0.6597; 0.2599 0.0060 0.6043; 0.7323 0.2662 0.5503; 0.2655 0.5242 0.4964; 0.7319 0.7844 0.4429; 0.2668 0.0438 0.3856; 0.7199 0.3004 0.3318; 0.2900 0.5681 0.2799"}}, "notes_on_the_results": {"doubts": ["The first empty level of the film lies so near the vacuum's that it may be a state of the vacuum.", "The bare film that its change counts from is only metastable, 0.21 J/m² over one that has left the phase, in r²SCAN+rVV10.", "Some of its molecules are on no cation, and can turn at little cost, so its levels and the vacuum's step are those of just one of many nearly tied arrangements."]}, "run_times": ["a crystal's r²SCAN+rVV10 relaxation in VASP, with steps from PET-MAD, 2 runs (12 atoms): 255 to 281 s each on 16 vCPUs (AMD EPYC, Intel Xeon).", "a search of the faces with the learned potential PET-MAD, 5 runs (48 to 72 atoms): 270 to 1,530 s each on 16 vCPUs (AMD EPYC, Intel Xeon).", "a film's r²SCAN+rVV10 relaxation in VASP, with steps from PET-MAD, 10 runs (48 to 72 atoms): 386 to 1,364 s each on 16 vCPUs (AMD EPYC, Intel Xeon).", "relaxations with the learned potential PET-MAD, 6 runs (48 to 72 atoms): 37 to 87 s each on 8 vCPUs (AMD EPYC, Intel Xeon).", "a film's single points in VASP, in r²SCAN+rVV10, r²SCAN, PBEsol and the LDA, with Bader's charges by critic2, 2 runs (48 to 72 atoms): 758 to 1,227 s each on 16 vCPUs (AMD EPYC).", "a film's one-shot HSE06 single point in VASP, after one in r²SCAN+rVV10, 2 runs (48 to 72 atoms): 612 to 1,369 s each on 16 vCPUs (AMD EPYC).", "a crystal's single points in VASP, in r²SCAN+rVV10, r²SCAN, PBEsol and the LDA, with Bader's charges by critic2 (12 atoms): 143 s on 8 vCPUs (Intel Xeon).", "a crystal's one-shot HSE06 single point in VASP, after one in r²SCAN+rVV10, 3 runs (12 atoms): 174 to 288 s each on 8 vCPUs (AMD EPYC).", "a crystal's single points in VASP, in r²SCAN+rVV10, r²SCAN, PBEsol and the LDA, with Bader's charges by critic2, 2 runs (12 atoms): 169 to 322 s each on 16 vCPUs (AMD EPYC).", "a film's HSE06 single point in VASP, after one in r²SCAN+rVV10 (48 atoms): 5,408 s on 32 vCPUs (Intel Xeon).", "a crystal's HSE06 single point in VASP, after one in r²SCAN+rVV10 (12 atoms): 976 s on 32 vCPUs (AMD EPYC).", "a molecule's r²SCAN+rVV10 relaxation in VASP, and its single points in the other functionals (3 atoms): 457 s on 16 vCPUs (AMD EPYC)."]}